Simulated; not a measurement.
{"material": "amorphous Hf₀.₇Ta₀.₃O₂.₁₅ on 4H-SiC", "family": "amorphous insulators on GaN and silicon carbide", "design": {"channel": "4H-SiC", "host": "Hf", "guest": "Ta", "share": 0.3, "nitrogen": 0}, "what": "band alignment of amorphous Hf₀.₇Ta₀.₃O₂.₁₅ on 4H-SiC(0001)", "method": "The line-up is the mean of 10 stacks in r²SCAN, and the insulator's edges are the median of 6 vibrating cells in dielectric-dependent PBE0. All were quenched with the learned potential PET-MAD. The channel's edges are HSE06's, with spin–orbit coupling. The code is our DFT code, but for the channel's lattice and spin–orbit shift and the permittivity, which are VASP's. The interfaces are abrupt, with no interlayer. A stack has a gap if r²SCAN gives it over 0.3 eV at its one k-point. The others are averaged in, and the barriers are unsound if they are the majority. The optical permittivity is from r²SCAN in VASP.", "check_against_measurements": {"summary": "Barriers for holes were compared with 18 photoemission values from three groups, mostly of simple oxides on GaN. A change of insulator within one group's values was 0.63 eV off, against 1.03 eV for predicting no change, but among the metal oxides alone it was hardly better than predicting no change. Barriers for electrons failed the same check (1.6 eV off, no better than no change), and oxynitrides, the interface's own dipole and the other properties are unchecked.", "properties": {"barrier for holes": {"bar": "missed, with an error in a change of 0.63 eV, where 0.5 was allowed and predicting no change gives 1.03", "least_change_taken_as_resolved": "0.65 eV"}}, "failed": {"barrier for electrons": "an error in a change of 1.63 eV, against a bar of 0.50 and 1.60 for predicting no change"}}, "known_limit": "Against 12 measured cases on GaN and SiC, ten of this method's conduction edges were within about 0.8 eV, as often high as low. MgO's was about 3 eV too low, and that of an oxide of Al and Ti 1.5 eV too high. So a change in the barrier for electrons between insulators was no better than predicting none.", "caveats": ["By our own rule, a cell is partly crystallised if its cations' strongest Bragg peak is over half a perfect crystal's. Glassy ones have 0.15 to 0.4 of it, and some lie between.", "The hybrid's gaps of these glasses can miss those of real films by about 2 eV either way. Silica's is 9.9 eV against a measured 8.9 (Afanas'ev and Stesmans, 2000), and MgO's barriers on GaN are 2.3 eV for holes and 0.1 for electrons, against a measured 1.2 and 2.8 (Supardan and colleagues, 2019)."], "against_photoemission": "This very pair wasn't compared. In the check's HfO₂ on 4H-SiC, the insulator's conduction edge over the channel's valence edge is 0.23 eV above one group's measured value, and the barrier for holes is 0.57 eV above one group's measured value. This design may miss by another amount.", "percent_of_stacks_with_a_gap": 100.0, "channel_gap_ev": 3.137, "values": {"electron_barrier_ev": 0.557, "hole_barrier_ev": 2.064, "insulator_gap_ev": 5.758, "density_g_cm3": 8.324, "optical_permittivity": 4.123}, "standard_errors_of_sampling": {"electron_barrier_ev": 0.107, "hole_barrier_ev": 0.086, "insulator_gap_ev": 0.126, "density_g_cm3": 0.115, "optical_permittivity": 0.044}, "partly_crystallised_but_counted_with_the_rest": {"stacks": "0 of 10", "cells_of_the_glass": "0 of 6"}, "definitions": "The barrier for holes is the channel's valence edge less the insulator's, and that for electrons is the insulator's conduction edge less the channel's. By our own rule, the glass's valence edge passes over one filled level for every 20 anions, which in oxides usually puts it 0.2 to 0.7 eV under the highest, and with nitrogen can put it further. Its conduction edge passes over up to as many empty levels that are spread over fewer than ten atoms.", "run_times": ["r²SCAN and HSE06 on the channel's crystal in our DFT code (8 atoms): 8 s on 16 vCPUs (Intel Xeon).", "melt, quench and vibrations of the glass with PET-MAD, 6 runs (104 atoms): 1,465 to 3,469 s each on 4 vCPUs (AMD EPYC, Intel Xeon).", "r²SCAN relaxation of the glass in our DFT code, 6 runs (104 atoms): 164 to 480 s each on 16 vCPUs (AMD EPYC).", "levels of the glass in our DFT code, once with HSE06 and twice with dielectric-dependent PBE0, 6 runs (104 atoms): 425 to 805 s each on 16 vCPUs (AMD EPYC, Intel Xeon).", "melt and quench of the insulator on the channel with PET-MAD, 10 runs (265 atoms): 1,236 to 1,902 s each on 16 vCPUs (AMD EPYC).", "r²SCAN relaxation of the stack in our DFT code, 10 runs (361 atoms): 181 to 518 s each on 16 vCPUs (AMD EPYC)."]}